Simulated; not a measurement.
{"formula": "Mg14GaBi", "space_group": "P-6m2", "property": "orbital make-up of the electronic states", "method": {"name": "r²SCAN, with Löwdin's projections of the states", "program": "our DFT code", "known_error": "In our tests on 61 crystals, our DFT code and VASP agreed within 0.05 eV on a centre and 1 point on a share nine times in ten, but another choice of orbitals often changes a share by 10 to 60% of itself, and typically moves a centre by 0.1 eV, or by 0.3 for an early metal's d and 0.7 for a metal's p."}, "notes": ["Our DFT code projects the states on free atoms' orbitals, made orthogonal by Löwdin's method, and our own script averages over energy, so counts and shares are approximate.", "A shell's centre is the mean energy of the middle 80% of its filled states, over all its element's atoms, and its marks are the means around their 10% and 90% points. Its count includes its share of the bonds, so a formally empty shell has one too.", "Energies are from the Fermi level, and states are counted down to −17 eV. A shell may have gaps between its marks, so its centre is a mean and needn't be a level. Weight in a distant band can pull a mark far out, and the centre too.", "Densities of states are of both spins, and are converged to about 5%, except beside narrow peaks and in dips. Those at the Fermi level are averaged over about 0.1 eV, so beside a steep edge they take in its tail.", "These states are calculated without spin–orbit coupling, which would split Bi 6p."], "caution": "Some of these results are doubtful; see the notes after them.", "values": {"filled_shells": {"Ga 4s": {"electrons_per_atom": 1.8, "centre_eV": -6.02, "lower_mark_eV": -7.7, "upper_mark_eV": -2.0}, "Ga 4p": {"electrons_per_atom": 3.5, "centre_eV": -2.6, "lower_mark_eV": -5.1, "upper_mark_eV": -0.6}, "Bi 6s": {"electrons_per_atom": 1.9, "centre_eV": -11.53, "lower_mark_eV": -11.8, "upper_mark_eV": -6.5}, "Bi 6p": {"electrons_per_atom": 4.6, "centre_eV": -3.43, "lower_mark_eV": -5.6, "upper_mark_eV": -1.0}}, "states_at_the_fermi_level_per_eV_per_atom": 0.35, "mean_states_per_eV_per_atom_in_ranges_from_the_fermi_level": {"−1.5 to 0 eV": 0.37, "−0.3 to 0 eV": 0.36, "0 to 0.3 eV": 0.4, "0 to 1.5 eV": 0.42}, "shares_at_the_fermi_level_percent": {"Ga 4p": 9, "Bi 6p": 5, "Ga 4s": 1, "the rest": 84}, "states_at_the_fermi_level_per_eV_per_atom_of_its_element": {"Ga 4s": 0.065, "Ga 4p": 0.52, "Bi 6s": 0.011, "Bi 6p": 0.3}}, "structure": {"cell": {"a": 6.328, "c": 10.348}, "sites": [["Mg", "2g", 0, 0, 0.2506], ["Mg", "3j", 0.835, 0.165, 0], ["Mg", "3k", 0.8332, 0.1668, 0.5], ["Mg", "6n", 0.5006, 0.4994, 0.241], ["Ga", "1c", "1/3", "2/3", 0], ["Bi", "1d", "1/3", "2/3", 0.5]], "relaxed_in": "r²SCAN", "starting_structure": "a calculated one from the Materials Project"}, "ground_state": {"method": "r²SCAN", "program": "our DFT code", "energy_above_hull_meV_per_atom": 56, "magnetic_order": "none"}, "notes_on_the_results": {"notes": ["Within 1.5 eV of the Fermi level the density of states, per eV and atom and averaged over about 0.1 eV, is highest (0.48) at the upper end of that range. Within 1.5 eV of the Fermi level it is lowest (0.34) at −0.05 eV.", "The rest of the states lies in shells that aren't named, such as most elements' outer s, or in no orbital, as between the atoms. At the Fermi level it is so large that the named shells are a poor description. Most metals' empty p shells aren't projected on, so their neighbours' counts and shares take in part of that weight.", "The remaining notes are on the crystal's structure and ground state.", "Learned potentials relaxed some other structures of this formula and put them higher, and DFT didn't calculate them, so one may still be lower."]}, "run_times": {"this_property": ["Our DFT code, r²SCAN single point with density of states (16 atoms, 196 k-points, 1,008-point k-mesh for the density of states): 46 s on 16 vCPUs (Intel Xeon)."]}}